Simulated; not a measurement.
{"formula": "Al2Se3", "space_group": "Cc", "property": "surface energy and band edges", "of": {"face": "(1 1 0)", "terminations": ["Se, with Se at 1.00 Å and Al at 1.27 Å beneath it as cut", "Se, with Al at 0.67 Å and Se at 0.97 Å beneath it as cut"]}, "method": {"name": "r²SCAN on a slab, with HSE06 for the band edges that are marked so", "program": "dft", "known_error": "We haven't tested such a face's values against measurement."}, "notes": ["The cut breaks 4.4 Al–Se (2.31 to 2.45 Å) bonds per nm², for the two new faces together.", "The slab's two sides differ, so its energy and stress are their means, and any pair of numbers is in the order of the terminations.", "The slab is bare and stoichiometric. A learned potential (PET-OMat) chose its cut and starting positions, from which r²SCAN relaxed it, with its middle held. A reconstruction may have been missed.", "The remaining notes are on the crystal's structure and ground state.", "The gap in r²SCAN is typically 20 to 30% too narrow, by our tests."], "caution": "Some of these results are doubtful; see the notes after them.", "structure": {"cell": {"a": 11.824, "b": 6.78, "c": 7.392, "beta": 121.09}, "sites": [["Al", "4a", 0, 0.0657, 0], ["Al", "4a", 0.1589, 0.4035, 0.4879], ["Se", "4a", 0.0292, 0.4139, 0.1035], ["Se", "4a", 0.2021, 0.0889, 0.6288], ["Se", "4a", 0.3628, 0.4112, 0.1152]], "relaxed_in": "r²SCAN", "starting_structure": "a measured one from the Crystallography Open Database", "slab": {"atoms": 40, "thickness_A": 22.5, "surface_cell": {"a": 6.82, "b": 7.39, "gamma": 116.6}}}, "values": {"mean_surface_energy_J_per_m2": 0.47, "ionisation_energy_eV": null, "electron_affinity_eV": null, "mean_tensile_surface_stress_averaged_over_directions_N_per_m": 0.3, "outer_atoms_move_out_from_slab_middle_A": [{"Se": 0.02}, {"Se": 0.15}]}, "ground_state": {"method": "r²SCAN", "program": "dft", "energy_above_hull_meV_per_atom": 0, "magnetic_order": "none"}, "notes_on_the_results": {"notes": ["Once relaxed, the slab seems to have an electric field inside, which tilts its levels from one face to the other. So its levels are unreliable, and aren't given as values.", "Relaxing forms new Al–Se bonds of 2.39 Å in place of severed ones.", "It moves Se atoms by up to 1.7 Å, so the values are of a face that has rearranged, and may no longer end as it was cut.", "The slab has a gap of at most 0.2 eV, because its faces have states of their own or charge passes between them. Moments or a larger reconstruction could widen the gap and lower the energy."]}, "run_times": {"this_property": ["The learned potential PET-OMat, first guess at the structure, which DFT may not use (10 atoms): 10 s on 4 vCPUs (AMD EPYC).", "The learned potential PET-OMat, screening and relaxations of candidate slabs, 4 runs (at most 128 atoms): from 67 s (1 face) to 6.0 min (14 faces) on 16 vCPUs, summing to 11 min.", "r²SCAN single point, 19 runs: from 10 s (20 atoms, 32 k-points) to 3.2 min (80 atoms, 32 k-points, cell with vacuum) on 16 vCPUs (AMD EPYC), summing to 21 min.", "r²SCAN single point, 5 runs: from 12 s (10 atoms, 45 k-points) to 53 s (40 atoms, 4 k-points, cell with vacuum) on 4 vCPUs (AMD EPYC), summing to 2.6 min.", "r²SCAN relaxation in a fixed cell, 7 runs (cell with vacuum): from 37 s (40 atoms, 6 k-points, 5 steps) to 2.5 min (120 atoms, 4 k-points, 7 steps) on 16 vCPUs (AMD EPYC), summing to 10 min.", "r²SCAN single point with band energies, 3 runs (cell with vacuum): from 1.9 min (60 atoms, 6 k-points, bands at 17 k-points) to 5.3 min (120 atoms, 4 k-points, bands at 14 k-points) on 16 vCPUs (AMD EPYC), summing to 9.6 min.", "r²SCAN single point with band energies, 2 runs (10 atoms, bands at 1 k-point): 9 s (36 k-points) and 9 s (3×3×3 k-mesh) on 4 vCPUs (AMD EPYC).", "HSE06 single point with band energies (10 atoms, 36 k-points, bands at 5 k-points): 34 s on 16 vCPUs (AMD EPYC).", "HSE06 single point, 2 runs (cell with vacuum): 6.2 min (40 atoms, 4 k-points) and 8.4 min (30 atoms, 9 k-points) on 16 vCPUs (AMD EPYC).", "HSE06 single point (80 atoms, 2 k-points, cell with vacuum): 37 min on 32 vCPUs (Intel Xeon).", "Together these used 38 vCPU-hours.", "These runs were for 5 cuts of its faces together."]}}